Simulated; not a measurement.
{"fragment": "CH3CC(O)CHC", "formula": "C5H4O", "face": "Ru(0001)", "about": "Part of a network of reactions for the thermal atomic layer deposition of Ru on itself. The slab was cut from the crystal at rev-vdW-DF2's lattice (a = 2.711, c = 4.276 Å), and is 6.4 Å thick, with its lowest 50% of atoms held. In rev-vdW-DF2's tests of this slab with Cl, CO and an adatom, a finer k-mesh than the energies' moved an energy of adsorption by up to 0.01 eV (0.5%), a wider cell (where the site was the same) by 0.01 eV (0.6%), and more held layers by 0.07 eV (3.3%), where the percentages are of those energies' mean size.", "method": "Plane-wave PAW DFT. rev-vdW-DF2 made the structures and vibrations, from starts that learned potentials proposed, and r²SCAN+rVV10, optB88-vdW and RPBE are single points on those structures. optB88-vdW is close kin to rev-vdW-DF2, so their agreement shows little, and RPBE has no dispersion, so it binds large fragments too weakly. A star marks what is adsorbed. Each fragment is alone in its cell on a clean face, where a film that grows is crowded and rough. Energies are electronic, with no zero-point energy unless they say so. The slab is Ru64, with its lowest 32 atoms held, in a cell of 1.02 nm² by 22.5 Å, with a dipole correction. Its k-mesh is 2×2 shifted for structures and 3×3 shifted for energies, which are extrapolated from a Gaussian smearing of 0.2 eV. Each energy had a search for lower electronic states. rev-vdW-DF2's also tested for a magnet, and the other methods have spin only where it found one. Free molecules and solids were relaxed in rev-vdW-DF2 too, in cells and meshes of their own, and each method has one cutoff for them and the slab. Atoms count as bonded within 1.22 times the sum of their covalent radii plus 0.1 Å, and hollows of different stacking aren't told apart. Wavenumbers are with the slab held still, so by the reduced mass the stretch of a bond to one of its atoms is too low, by up to about half where that atom is much the lighter.", "search": "The learned potential PET-MAD relaxed 112 starts, which were made by docking it at random sites. It then tried 96 changes to the lowest. Another learned potential relaxed 144 more starts. DFT relaxed 5 of the proposed structures.", "known_errors": ["Against 9 binding energies of H, O and small molecules on Ru, Rh and Ir, derived from measurements, the mean absolute error was 0.33 eV (29% of the mean size) in rev-vdW-DF2, 0.49 (43%) in r²SCAN+rVV10, 0.33 (29%) in optB88-vdW and 0.29 (25%) in RPBE. In rev-vdW-DF2, all of them were too strong. RPBE's error is mostly that of NH₃ and two alkanes, which it binds too weakly or not at all. In rev-vdW-DF2, 7 differences between them of over 0.2 eV (0.61 on average) were 25% off, and 100% had the right sign. So rev-vdW-DF2 missed our pass mark (0.2 eV and 25%, with differences under 50% off and 85% right in sign). Trends between faces are barely tested. No measured case had a halogen, a precursor or a large ligand, or was on Mo or a compound.", "A random 75 early fragments were searched again, about three times as hard and from another seed. In rev-vdW-DF2 that found a state over 0.1 eV lower (3% of a mean formation energy) in 6 of them, by at most 0.8 eV. The larger ones among them had had about 50 to 65 starts on PET-MAD, where later ones have 112."], "first_starts_that_became_something_else_on_PET-MAD": {"CH3CCCHC* + O*": 4, "CCHC(CH3)CO*": 4, "CH3CCCHCO*": 2, "cyclo[C(CH3)C(O)CHC]*": 2, "others": 2}, "formation_energy_eV": {"reaction": "5 CH4(g) + H2O(g) → CH3CC(O)CHC* + 9 H2(g)", "rev-vdW-DF2": 4.68, "r²SCAN+rVV10": 5.21, "optB88-vdW": 4.77, "RPBE": 6.66, "range": "1.98 eV, 37% of their mean size (0.53 eV without RPBE)", "signs": "agree"}, "in_rev-vdW-DF2": {"bonded": "C to 3 Ru (×2); C to 1 Ru (×2); H to 1 Ru", "bonds_to_the_slab_Å": {"C1–Ru(s)": [1.96, 2.03, 2.09], "C2–Ru(s)": [2.24], "C6–Ru(s)": [2.11, 2.13, 2.52], "C7–Ru(s)": [2.54], "H10–Ru(s)": [1.96]}, "own_bonds_Å": {"C1–C2": 1.42, "C2–C4": 1.49, "C4–O5": 1.22, "C4–C6": 1.53, "C6–C7": 1.52, "C7–H10": 1.14}, "bader_charge_e": -0.94, "bader_charges_e": {"C1": -0.48, "C2": -0.11, "C4": 0.95, "O5": -1.08, "C6": -0.35, "C7": -0.03}, "work_function_eV": {"clean": 5.3, "with_it": 5.46}, "d_band_centre_of_the_bonded_atoms_when_clean_eV": -1.46, "largest_move_of_a_slab_atom_Å": 0.17, "wavenumbers_cm-1": "80 113 155 230 266 293 306 330 363 470 487 566 644 693 751 822 927 1012 1043 1073 1128 1279 1296 1363 1495 1625 2474 2929 2990 3068", "poses_and_their_eV_above_it_on_the_structures_mesh": [["C to 3 Ru (×2); C to 1 Ru (×2); H to 1 Ru", 0.0], ["C to 3 Ru (×2); C to 1 Ru (×2); H to 1 Ru", 0.02], ["C to 3 Ru; C to 1 Ru (×2); O to 1 Ru; C to 2 Ru", 0.12], ["C to 3 Ru (×2); C to 1 Ru (×3); O to 1 Ru; H to 1 Ru", 0.16], ["C to 3 Ru; C to 1 Ru; C to 2 Ru; H to 1 Ru", 0.32]], "structure_Å": "C1 0.00 0.00 1.28; C2 -1.04 -0.32 2.19; H3 -1.03 -1.18 2.85; C4 -1.81 0.88 2.60; O5 -2.50 0.96 3.61; C6 -1.55 2.08 1.69; C7 -1.56 3.37 2.49; H8 -2.48 3.41 3.11; H9 -0.67 3.43 3.13; H10 -1.57 4.38 1.95; Ru(s) -1.50 -0.77 0.04; Ru(s) -0.11 1.68 0.15; Ru(s) 1.33 -0.78 0.07; Ru(s) -2.83 1.64 0.07; Ru(s) -1.45 3.98 0.03"}, "run_times": ["a search for a fragment's poses with the learned potential PET-MAD (74 atoms): 426 s on 16 vCPUs (AMD EPYC).", "relaxations with a learned potential, and not DFT (74 atoms): 23 s on one shared H100.", "rev-vdW-DF2 relaxation of a slab, 6 runs (64 to 74 atoms): 29 to 107 s each on 16 vCPUs (AMD EPYC).", "rev-vdW-DF2 single point on a slab, with a search for lower electronic states, 3 runs (64 to 74 atoms): 16 to 310 s each on 16 vCPUs (AMD EPYC).", "r²SCAN+rVV10 single point on a slab, with a search for lower electronic states, 2 runs (64 to 74 atoms): 130 to 135 s each on 16 vCPUs (AMD EPYC).", "optB88-vdW single point on a slab, with a search for lower electronic states, 2 runs (64 to 74 atoms): 32 to 46 s each on 16 vCPUs (AMD EPYC).", "RPBE single point on a slab, with a search for lower electronic states, 2 runs (64 to 74 atoms): 24 to 50 s each on 16 vCPUs (AMD EPYC).", "rev-vdW-DF2 force constants of an adsorbate by finite differences in the DFT code, 2 runs (74 atoms): 357 to 378 s each on 16 vCPUs (AMD EPYC)."]}